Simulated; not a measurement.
{"film": "amorphous In–Ga–Zn oxide (In:Ga:Zn = 4:1:1)", "defect": "one F in place of an O", "series": "F atoms in place of O in amorphous In–Ga–Zn oxide (In:Ga:Zn = 4:1:1), from site to site", "method": "Plane-wave PAW DFT in our DFT code, at the one k-point (¼, ¼, ¼) and at the film's own fixed lattice. r²SCAN found the structures, with the middle of a smooth cutoff at 330 eV in the searches and then at 540 eV. HSE06, DD-PBE0 and HISS are single points at those structures, at 510 eV. DD-PBE0 has 1/ε∞ = 0.257 of exact exchange, by the film's calculated ε∞, and HISS is a double range-separated hybrid. An even number of electrons was relaxed without spin, and then tested for a lower magnetic state in r²SCAN, but not in the hybrids. \"HSE06, relaxed\" is no single point, but has each structure converged again in HSE06. At each charge DFT relaxed starting structures about the site. Where a first round of those gave a form of the wanted sort, with an even number of electrons, a learned potential proposed more. The lowest form of that sort was taken, which needn't be the lowest in the cell. Where hops were searched, it then settled, step by step, into any lower minimum that it reaches with its charge kept, either over less than 0.2 eV or, if that minimum is no hop away, by a way no higher than its lowest hop. The film wasn't annealed about it. At +1 it's the ion F⁻ at the chosen O's site, or within 2.5 Å of it. At −1, r²SCAN searched for a form that traps two further electrons on metals, of which one lies within 4.2 Å of that site or of the ion. Where there is none, or the level (+1/−1) lies over the conduction edge, it's a shallow donor as far as this search shows, and any such trap is at most metastable. Its starts had the ion at or beside its site, so that form and level are for an ion that has had no time to diffuse away. Parting into a neutral vacancy and a distant ion is often lower, and is estimated apart, where both were calculated. That adds the vacancy's formation energy to that of the added ion that is its cell's lowest in r²SCAN, with no interaction or barrier. Charge 0 wasn't searched, since all three traps of one electron that we tested gave it to the band in a larger cell. A formation energy has the Fermi level at the same method's conduction edge, counts F from ½F₂ and O from ½O₂ at rest, and has Kumagai and Oba's correction for a charge's images. A level (q/q′) is the Fermi level at which those charges' lowest forms tie. Unless they say otherwise, levels are counted from the same method's conduction edge in the perfect cell, with its atoms at rest, so a positive one is in the band. The valence edge is that cell's highest filled level, and a level under it means that the holes would rather be in the band. Two charges' forms may lie at different places, and what is calculated from both then includes the energy of that move. The edges are from a 2×2×2 mesh through Γ. Electrons that spread over more than a quarter of the atoms are the band's, and give no value. Atoms' charges and spins, lengths and harmonic wavenumbers are r²SCAN's, the last with all but the defect's own atoms held. A free energy adds the ideal gases, those atoms' modes and an O₂'s spin states, less the chosen O's three modes for each O of the film that those atoms include or replace, and no other change in the film's vibrations or edges. To see whether the glass itself had relaxed, each of r²SCAN's forms was undone and relaxed, which can miss a gain. A form one hop away wasn't, and may include one. It's the end of a hop that was recorded, and others may end lower. In, Ga and Zn count as bonded to O, F or N within 2.65, 2.35 and 2.5 Å, and to Cl within 0.35 more. Two anions are bonded within 2.1 Å, or 2.3 with Cl. A metal's count of O leaves out an added O₂. Its bond to O is broken or made if it passes that length by 0.15 Å on both sides. Coordinates are in Å from the middle of the defect's anions, or from the O that has most of a lone hole, as are a form's distances to the chosen site and to other forms. The film's change leaves out any atom that is added or taken out, with its bonds.", "film's_making": "The film is modelled by 7 cubic, periodic and stoichiometric cells of 174 atoms, with no surface and no hydrogen of their own. A learned potential cooled each from a melt, at 10 K/ps from 1,900 to 700 K, at no pressure. 1 more of this film's cells was dropped for beginning to crystallise. r²SCAN relaxed the cells to zero pressure, though a cube keeps a shear stress of about 1 GPa, and aged them: it put a vacancy (neutral, and +2) or a proton at each O, or a hydride beside each metal atom, relaxed, undid that and relaxed again, and kept any form that was over 0.04 eV lower with no O–O or metal–metal bond. A wider search can still find lower ones. A sputtered or ALD film isn't made so, and its structure may differ.", "known_errors": "At 30 sites of ten such defects in three compositions, r²SCAN's search was repeated with up to twice the starts and other random shakes. Of their 55 forms, 51 kept their energy within 0.05 eV. The other four differed by 0.3 to 0.5 eV (20 to 35% of r²SCAN's mean gap), two each way, so a search can miss a lower form. The two that fell were among the five traps beside F or Cl, so the level (+1/−1) may well be too high, there by 0.15 eV. In cells four times as large, relaxed again in r²SCAN at the lower cutoff and with no new search, 55 formation energies moved by 0.13 eV, and 39 levels by 0.12 (root mean squares; both about 9% of that gap). Those of charged added O, of two holes and of two trapped electrons moved by up to 0.5. At the same structures, 16 r²SCAN levels differed in VASP by 0.04 eV, and 47 formation energies by 0.08 (root mean squares; 3 and 6% of that gap). From each method's conduction edge, 27 two-electron levels of added O, and of N, F or Cl in an O's place, lay on average 0.60 eV higher in r²SCAN than in the RPA with G₀W₀'s edge, and 0.42 higher in HSE06 (20 and 14% of G₀W₀'s gap). DD-PBE0's and HISS's differed from the RPA's by 2 and 4% of it (root mean squares).", "lab_check": "No energy or level of this defect in an amorphous film was compared with a measurement, so those and their trends with composition are unchecked. In crystals, the enthalpies of making ZnF₂ and GaF₃ from their metals' oxides and F₂, with O₂ given off, were compared with measured ones, at 298 K and with r²SCAN's harmonic modes. HSE06's were 2.5% off (0.05 eV for each F; a root mean square), within our bar of 0.2 eV, r²SCAN's and DD-PBE0's 3%, and HISS's 6%. In crystalline In₂O₃ and ZnO, r²SCAN's search found no form that traps further electrons. That agrees with measured films of In₂O₃ and (Mg,Zn)O, in which F is a shallow donor, though most of their F gives no carrier. HSE06's gap of amorphous InGaZnO₄ is 21% under measured ones, and DD-PBE0's and HISS's are 8 to 9% over.", "cell": {"atoms": "In48 Ga12 Zn12 O102", "side_Å": 13.17, "film's_density_g/cm³": 6.37}, "site": "cell 6, site 170 (In3), an O that was chosen at random, apart from its cell's others", "that_O_in_the_perfect_film": {"its_metals_(and_how_many_O_each_has)": "In at 2.07 Å (6 O), In at 2.10 Å (6 O), In at 2.23 Å (6 O)", "Bader_charge_e": -1.28, "electron's_potential_energy_over_the_mean_at_O_eV": 0.69, "atoms_within_3.5_Å_of_it_xyz": "O 0.00 0.00 0.00; In 1.03 -1.67 0.65; In 0.51 1.45 1.43; In -1.85 0.52 -1.13; O -1.68 2.06 0.53; O 2.17 0.01 1.84; O -0.88 -0.52 -2.74; O -0.92 -2.16 1.80; In -2.11 -0.49 2.17; O -2.99 -0.72 0.23; O -0.66 2.26 -2.00; In 0.69 0.71 -2.96; O -0.64 0.72 2.98; O 2.19 -2.06 -1.08; O 2.47 0.98 -2.02; O 0.90 3.23 0.43; Zn 2.24 2.43 -0.88"}, "cell's_gap_eV": {"r²SCAN": 1.11, "HSE06": 2.15, "DD-PBE0": 2.91, "HISS": 3.1, "HSE06, relaxed": 2.23}, "calculated_static_permittivity_in_the_correction": 14.0, "charges": [{"charge": "+1", "starting_structures": "25", "it_is": "a fluoride ion", "its_anions": [{"atom": "F", "its_metals_(and_how_many_O_each_has)": "In at 2.21 Å (4 O), In at 2.22 Å (5 O), In at 2.63 Å (5 O)", "Bader_charge_e": -0.8}], "from_the_chosen_site_Å": 0.86, "film's_change": {"furthest_move": "O by 1.07 Å", "move_over_0.5_Å": "6 O, 1 In, 1 Zn and 1 Ga", "bonds_broken": "3 In–O, 3 Ga–O and 1 Zn–O", "bonds_made": "2 In–O, 1 Ga–O and 1 Zn–O"}, "atoms_within_3.5_Å_xyz": "F 0.00 0.00 0.00; In -1.94 0.98 -0.36; In 1.14 -1.29 1.41; In 0.86 1.17 -2.19; O -0.70 2.55 -1.14; O -1.52 1.89 1.56; O 2.32 -1.72 -0.25; O -0.81 0.32 -2.92; O -2.89 -0.42 0.94; O -0.75 -1.69 2.48; O 2.61 1.29 -1.20; O 2.04 0.42 2.46; O 0.15 -3.33 0.53", "its_own_atoms'_wavenumbers_cm⁻¹": [349, 201, 157], "formation_energy_eV": {"r²SCAN": -1.98, "HSE06": -1.77, "DD-PBE0": -1.44, "HISS": -1.43, "HSE06, relaxed": -1.68}, "of_which_the_images'_correction_in_r²SCAN_eV": 0.11, "to_add_for_a_free_energy_eV": {"against": "1 bar of F₂ and 0.2 bar of O₂"}}, {"charge": "−1", "starting_structures": "32, of which 32 shared their charge with a band, or had no bond to hold it", "no_form": "r²SCAN found none here, and the hybrids weren't tried."}], "levels_from_the_conduction_edge_eV": "None was found: in r²SCAN no form kept further electrons at the defect, so there it's probably a shallow donor.", "formation_energy_of_this_site's_bare_vacancy,_before_any_settling_elsewhere,_by_charge_eV": {"+2": {"r²SCAN": 2.37, "HSE06": 2.48, "DD-PBE0": 3.16, "HISS": 3.54, "HSE06, relaxed": 2.61}, "0": {"r²SCAN": 3.26, "HSE06": 3.01, "DD-PBE0": 3.05, "HISS": 3.46, "HSE06, relaxed": 2.97}}, "energy_of_filling_it_from_½F₂,_with_electrons_at_the_conduction_edge_eV": {"from charge 0 to +1": {"r²SCAN": -5.25, "HSE06": -4.77, "DD-PBE0": -4.49, "HISS": -4.89, "HSE06, relaxed": -4.65}, "from charge +2 to +1": {"r²SCAN": -4.35, "HSE06": -4.25, "DD-PBE0": -4.61, "HISS": -4.97, "HSE06, relaxed": -4.28}}, "if_it_parts_into_that_vacancy_and_a_distant_ion": {"added_ions_compared_in_this_cell": 2, "formation_energy_of_the_lowest_at_−1_eV": {"r²SCAN": -3.23, "HSE06": -3.14, "DD-PBE0": -3.49, "HISS": -3.81, "HSE06, relaxed": -3.18}, "its_sum_with_the_neutral_vacancy's_eV": {"r²SCAN": 0.04, "HSE06": -0.13, "DD-PBE0": -0.45, "HISS": -0.35, "HSE06, relaxed": -0.21}, "level_(+1/−1)_with_that_sum,_from_the_conduction_edge_eV": {"r²SCAN": 1.01, "HSE06": 0.82, "DD-PBE0": 0.5, "HISS": 0.54, "HSE06, relaxed": 0.73}, "note": "The bare vacancy is shallow in r²SCAN, so the band may take its electrons."}, "notes": ["At charge +1, this is the form into which it settled while its hops were searched, 0.04 eV under the first search's lowest in r²SCAN. ", "At charge +1, the film doesn't go back once the defect is undone, but in r²SCAN stays 0.08 eV over where it began."], "note_on_the_runs": "A run of rough relaxations has up to four, with the time of all and the steps of the longest.", "run_times": ["rough r²SCAN relaxations of a search, in our DFT code, 25 runs (174 atoms): 103 to 1,709 s each on 4 vCPUs (AMD EPYC, Intel Xeon).", "relaxations with a learned potential, and not DFT (174 atoms): 7 s on one shared H100.", "r²SCAN relaxation and single point, in our DFT code, 4 runs (174 atoms): 183 to 352 s each on 8 vCPUs (AMD EPYC, Intel Xeon).", "single points in HSE06, DD-PBE0, HISS, with the search for lower states, in our DFT code, 2 runs (174 atoms): 44 to 53 s each on one H100.", "HSE06 relaxation and single point, in our DFT code, 2 runs (174 atoms): 24 to 25 s each on one H100.", "r²SCAN force constants by finite differences, in our DFT code, 3 runs (174 atoms): 179 to 445 s each on 8 vCPUs (AMD EPYC, Intel Xeon).", "the molecule F₂ in each method, with its modes, in our DFT code (2 atoms): 210 s on 8 vCPUs (Intel Xeon).", "the molecule O₂ in each method, in our DFT code (2 atoms): 58 s on one H200.", "rough r²SCAN relaxations of a search, in our DFT code (174 atoms): 61 s on 8 vCPUs (AMD EPYC).", "single points in HSE06, DD-PBE0, HISS, with the search for lower states, in our DFT code (174 atoms): 40 s on one H200.", "HSE06 relaxation and single point, in our DFT code (174 atoms): 30 s on one H200.", "single points in r²SCAN, HSE06, DD-PBE0, HISS, with the search for lower states, in our DFT code (174 atoms): 136 s on one H200.", "single points in HSE06, with the search for lower states, in our DFT code (174 atoms): 39 s on one H200."]}